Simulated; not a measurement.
{"formula": "CaY2Co", "space_group": "C2/m", "property": "orbital make-up of the electronic states", "method": {"name": "r²SCAN, with Löwdin's projections of the states", "program": "our DFT code", "known_error": "In our tests on 61 crystals, our DFT code and VASP agreed within 0.05 eV on a centre and 1 point on a share nine times in ten, but another choice of orbitals often changes a share by 10 to 60% of itself, and typically moves a centre by 0.1 eV, or by 0.3 for an early metal's d and 0.7 for a metal's p."}, "notes": ["Our DFT code projects the states on free atoms' orbitals, made orthogonal by Löwdin's method, and our own script averages over energy, so counts and shares are approximate.", "A shell's centre is the mean energy of the middle 80% of its filled states, over all its element's atoms, and its marks are the means around their 10% and 90% points. Its count includes its share of the bonds, so a formally empty shell has one too.", "Energies are from the Fermi level, and states are counted down to −12 eV, or −17 for Y 4d. A shell may have gaps between its marks, so its centre is a mean and needn't be a level. Weight in a distant band can pull a mark far out, and the centre too.", "Densities of states are of both spins, and are converged to about 5%, except beside narrow peaks and in dips. Those at the Fermi level are averaged over about 0.1 eV, so beside a steep edge they take in its tail.", "The rest of the states lies in shells that aren't named, such as most elements' outer s, or in no orbital, as between the atoms. Most metals' empty p shells aren't projected on, so their neighbours' counts and shares take in part of that weight.", "The empty d shell of Ca is projected on for the shares, and not for the counts.", "The d shells of Ca and Y are wide enough to take in part of the neighbours' states, so their weight in the filled states and at the Fermi level can be too high.", "The remaining notes are on the crystal's structure and ground state.", "r²SCAN puts the magnetic metals Cr, Fe and Co too low in energy beside many of their compounds, so one that has been made can seem unstable, most of all where that element is among its competing phases.", "r²SCAN can give a metal moments that are too large, or that the real one lacks, and can choose the wrong order."], "values": {"filled_shells": {"Y 4d": {"electrons_per_atom": 2.2, "centre_eV": -1.41, "lower_mark_eV": -2.9, "upper_mark_eV": -0.3}, "Co 3d": {"electrons_per_atom": 7.9, "centre_eV": -1.88, "lower_mark_eV": -2.8, "upper_mark_eV": -0.9}}, "states_at_the_fermi_level_per_eV_per_atom": 0.76, "mean_states_per_eV_per_atom_in_ranges_from_the_fermi_level": {"−1.5 to 0 eV": 1.1, "−0.3 to 0 eV": 0.7, "0 to 0.3 eV": 0.9, "0 to 1.5 eV": 1.1}, "shares_at_the_fermi_level_percent": {"Y 4d": 50, "Ca 3d": 22, "Co 3d": 9, "the rest": 19}, "states_at_the_fermi_level_per_eV_per_atom_of_its_element": {"Ca 3d": 0.68, "Y 4d": 0.75, "Co 3d": 0.26}}, "structure": {"cell": {"a": 13.849, "b": 3.628, "c": 9.269, "beta": 90.4}, "sites": [["Ca", "4i", 0.1294, 0, 0.4767], ["Y", "4i", 0.2615, 0, 0.844], ["Y", "4i", 0.476, 0, 0.1752], ["Co", "4i", 0.103, 0, 0.0321]], "relaxed_in": "r²SCAN", "starting_structure": "a calculated one from the Alexandria database"}, "ground_state": {"method": "r²SCAN", "program": "our DFT code", "energy_above_hull_meV_per_atom": 45, "magnetic_order": "antiferromagnetic"}, "notes_on_the_results": {"notes": ["Within 1.5 eV of the Fermi level the density of states, per eV and atom and averaged over about 0.1 eV, is highest (1.51) at −1.15 eV. It stays above half of that from −2.93 to −0.23 eV, which reaches beyond those 1.5 eV. Within 1.5 eV of the Fermi level it is lowest (0.64) at −0.15 eV."]}, "run_times": {"this_property": ["Our DFT code, r²SCAN single point with density of states, 2 runs (16 atoms, 120 k-points, 630-point k-mesh for the density of states, spin-polarised): 5.1 to 5.5 min each on 16 vCPUs (AMD EPYC).", "Of these, the runs added for the analysis of the shells (methods run: r²SCAN) used 88 vCPU-minutes.", "Of these, the runs added for the analysis of the Fermi level (methods run: r²SCAN) used 82 vCPU-minutes.", "A calculation may also rest on runs that weren't added for it."]}}